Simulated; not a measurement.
{"material": "Er₃Si₅ on β-Ga₂O₃(100)", "family": "contacts to zinc oxide and gallium oxide", "design": {"semiconductor": "beta-Ga2O3", "face": "(100)", "contact": "Er3Si5"}, "name": "Er₃Si₅ on β-Ga₂O₃(100)", "semiconductor": "beta-Ga2O3", "semiconductor_face": "(100)", "contact": "Er3Si5", "contact_structure": "AlB₂ type with ordered vacancies", "contact_space_group": "P-62m", "spin": "none, so any magnetic order is left out", "terminating_element": null, "segregated_element": null, "method": "Periodic cells of alternating semiconductor and contact, each with two interfaces and its own orientation of the contact, which takes the strain. The learned potential PET-MAD chose each cell's endings and arrangement. Our DFT code then relaxed all but the semiconductor's middle in r²SCAN (PAW, 480 eV). A barrier joins r²SCAN's Fermi level to the bulk's HSE06 band edges through the electrostatic potential in that middle. It and the interface energy are means of the cell's two interfaces. The interface energy is against the bulk semiconductor and the strained contact, whose strain energy is the learned potential's, at the chemical potentials given, and against the pure element for any added atoms. A relaxation has settled once its forces are under 0.12 eV/Å and the next step promises under 0.03 eV, or once they are under 0.35 eV/Å and two steps have gained under 0.03 eV.", "check_against_measurements": {"summary": "This method failed its comparison with measurements on such contacts. Against published electron barriers of 28 contacts on ZnO and β-Ga₂O₃, it was 0.57 eV off (root mean square), and 0.28 eV too low on average. The difference between two contacts was 0.75 eV off, which is worse than the 0.25 eV of predicting none, as it makes barriers vary with the metal far more than measured ones do. Compounds and interface energies are unchecked. That comparison came before the search was made to favour stoichiometric faces, and a rerun of most of its cases was still worse than predicting none. The calculated gaps of ZnO and β-Ga₂O₃ are only 2.50 and 4.19 eV, against a measured 3.35 (as quoted in Allen's thesis, University of Canterbury, 2008) and 4.88 (as quoted by Mock et al., Physical Review B 96, 245205, 2017), so hole barriers are probably too low. So these values are this method's, and aren't known to be a real contact's.", "properties": {}}, "known_limit": "Where our DFT code holds a lanthanide's 4f shell in the core, it uses pslibrary's PAW files with an added f projector. That projector was set by agreement with VASP, so a repeat in VASP isn't wholly independent. This design's search didn't favour stoichiometric faces.", "notes": ["the 4f electrons of Er are held in the core, as for a trivalent atom", "every interface is clean and at 0 K; the search lets the outer 3 to 4 Å of each crystal mix, which for a reactive metal can take up most or all of the contact, as that may be only 11 Å thick", "the search is short and can miss the lowest arrangement, and the barriers have no image lowering or band bending", "the k-mesh is shifted to leave out the zone's centre, so states at a band's very edge aren't sampled; a negative barrier means that the Fermi level lies in the band, and its size is rough", "the learned potential was given Y in place of Er"], "caution": "Some of these results are doubtful; see the notes after them.", "electron_barrier_eV": 0.16, "hole_barrier_eV": 4.03, "hse06_band_gap_eV": 4.19, "interface_energy_J_per_m2": -4.59, "values_are": "means over the cells", "cells_without_a_result": 0, "barrier_standard_error_eV": 0.39, "barrier_standard_error_is": "from the difference between a cell's two interfaces", "chemical_potentials_against_the_elements_eV": {"Ga": -2.61, "O": -1.74, "Er": -0.93, "Si": -0.56}, "cells": [{"contact_face": "(0001)", "contact_strains_percent": [2.8, -6.9], "area_angstrom2": 35.3, "formula": "Er12Ga32O55Si15", "electron_barrier_eV": 0.16, "hole_barrier_eV": 4.03, "interface_energy_J_per_m2": -4.59, "rough_electron_barriers_at_the_semiconductors_upper_and_lower_faces_from_the_field_in_its_middle_eV": [-0.23, 0.55], "k_mesh": [6, 6, 1], "largest_force_eV_per_angstrom": 0.08, "relaxation_settled": true, "thickest_mixed_layer_angstrom": 2.1, "contact_atoms": 27, "contact_atoms_over_3.6_angstrom_from_the_semiconductors": 11, "structure_from_the_learned_potential": {"lattice_angstrom": [[-6.077, 0.0, 0.0], [-3.038, -5.808, 0.0], [-0.642, -0.374, 41.175]], "species": ["Si", "Si", "Si", "Si", "Si", "O", "O", "Er", "Er", "O", "O", "Er", "O", "O", "Ga", "Ga", "Ga", "O", "O", "O", "O", "Ga", "Ga", "Ga", "Ga", "O", "O", "O", "O", "O", "O", "O", "O", "Ga", "Ga", "Ga", "Ga", "O", "O", "O", "O", "Ga", "Ga", "Ga", "Ga", "O", "O", "O", "O", "O", "O", "O", "O", "Ga", "Ga", "Ga", "Ga", "O", "O", "O", "O", "Ga", "Ga", "Ga", "Ga", "O", "O", "O", "O", "O", "O", "O", "O", "Ga", "Ga", "Ga", "Ga", "O", "O", "O", "O", "Ga", "Ga", "Ga", "Ga", "O", "O", "O", "O", "Ga", "O", "O", "Er", "O", "O", "Er", "Er", "O", "Si", "Si", "Si", "Si", "Si", "Er", "Er", "Er", "Si", "Si", "Si", "Si", "Si", "Er", "Er", "Er"], "cartesian_positions_angstrom": [[-2.109, -2.145, -15.418], [-5.102, -0.267, -15.434], [-4.38, -5.73, -15.227], [-6.704, -4.048, -15.176], [-4.424, -2.494, -15.083], [-6.79, -4.184, -13.479], [-4.339, -2.722, -13.398], [-3.121, -0.592, -12.903], [-2.97, -4.511, -12.874], [-5.083, -0.579, -11.765], [-4.904, -4.848, -11.65], [-5.882, -2.798, -11.547], [-1.712, -1.501, -11.268], [-7.798, -3.986, -10.987], [-3.121, -2.694, -10.547], [-1.63, -0.04, -10.107], [-7.747, -5.578, -10.08], [-6.212, -5.843, -9.11], [-3.181, -5.716, -9.064], [-5.969, -2.895, -9.019], [-2.938, -2.895, -8.711], [-7.413, -2.866, -7.843], [-4.547, -2.862, -7.832], [-3.051, -0.076, -7.046], [-3.052, -5.818, -7.046], [-1.493, -1.236, -7.018], [-4.592, -1.235, -7.001], [-7.551, -4.474, -6.914], [-4.581, -4.469, -6.9], [-3.034, -5.643, -5.065], [-6.072, -5.661, -5.067], [-3.038, -3.038, -4.931], [-6.076, -3.038, -4.931], [-7.596, -4.247, -4.864], [-4.557, -4.247, -4.864], [-6.076, -1.428, -4.054], [-3.038, -1.428, -4.054], [-4.557, -1.385, -3.02], [-1.519, -1.385, -3.02], [-7.596, -4.382, -2.931], [-4.557, -4.382, -2.931], [-6.076, -4.339, -1.897], [-3.038, -4.339, -1.897], [-4.557, -1.52, -1.087], [-1.519, -1.52, -1.087], [-3.038, -2.729, -1.02], [-6.076, -2.729, -1.02], [-3.038, -0.118, -0.913], [-6.076, -0.118, -0.913], [-4.557, -1.303, 0.913], [-1.519, -1.303, 0.913], [-7.596, -4.5, 1.02], [-4.557, -4.5, 1.02], [-6.076, -5.709, 1.087], [-3.038, -5.709, 1.087], [-4.557, -2.89, 1.897], [-1.519, -2.89, 1.897], [-3.038, -2.847, 2.931], [-6.076, -2.847, 2.931], [-3.038, -0.036, 3.02], [-6.076, -0.036, 3.02], [-4.557, -5.802, 4.054], [-7.596, -5.802, 4.054], [-3.038, -2.982, 4.864], [-6.076, -2.982, 4.864], [-7.596, -4.192, 4.931], [-4.557, -4.192, 4.931], [-1.52, -1.57, 5.075], [-4.556, -1.57, 5.074], [-6.076, -2.762, 6.91], [-3.038, -2.761, 6.915], [-6.078, -0.14, 7.028], [-3.038, -0.149, 7.055], [-4.562, -1.352, 7.025], [-1.516, -1.354, 7.026], [-3.039, -4.337, 7.887], [-6.072, -4.332, 7.883], [-7.597, -4.315, 8.968], [-4.554, -4.32, 8.973], [-4.573, -1.482, 8.988], [-1.505, -1.493, 8.992], [-3.039, -1.373, 9.945], [-6.076, -1.503, 10.009], [-7.52, -4.367, 10.874], [-4.625, -4.379, 10.894], [-6.076, -5.672, 10.999], [-3.054, -2.961, 10.998], [-3.041, -5.723, 11.037], [-6.064, -3.016, 11.091], [-3.052, -2.824, 12.86], [-7.738, -4.277, 12.876], [-4.402, -4.284, 12.971], [-6.043, -0.177, 13.287], [-1.611, -1.673, 13.551], [-4.436, -1.749, 13.704], [-6.157, -3.371, 14.106], [-2.936, -1.355, 15.392], [-1.963, -3.332, 15.578], [-5.745, -0.601, 16.63], [-5.68, -4.512, 16.974], [-8.006, -4.133, 17.063], [-4.533, -2.521, 17.46], [-1.662, -0.645, 17.752], [-3.767, -0.503, 19.442], [-6.796, -2.609, 19.489], [-3.709, -4.46, 19.438], [-3.189, -2.512, 21.566], [-1.75, -0.576, 21.619], [-7.849, -4.482, 21.618], [-5.549, -1.006, 21.553], [-5.532, -4.1, 21.621], [-3.733, -0.517, 23.669], [-6.843, -2.495, 23.695], [-3.712, -4.487, 23.805]]}, "structure_relaxed_in_r2scan": {"lattice_angstrom": [[-6.077, 0.0, 0.0], [-3.038, -5.808, 0.0], [-0.604, -0.383, 40.793]], "species": ["Si", "Si", "Si", "Si", "Si", "O", "O", "Er", "Er", "O", "O", "Er", "O", "O", "Ga", "Ga", "Ga", "O", "O", "O", "O", "Ga", "Ga", "Ga", "Ga", "O", "O", "O", "O", "O", "O", "O", "O", "Ga", "Ga", "Ga", "Ga", "O", "O", "O", "O", "Ga", "Ga", "Ga", "Ga", "O", "O", "O", "O", "O", "O", "O", "O", "Ga", "Ga", "Ga", "Ga", "O", "O", "O", "O", "Ga", "Ga", "Ga", "Ga", "O", "O", "O", "O", "O", "O", "O", "O", "Ga", "Ga", "Ga", "Ga", "O", "O", "O", "O", "Ga", "Ga", "Ga", "Ga", "O", "O", "O", "O", "Ga", "O", "O", "Er", "O", "O", "Er", "Er", "O", "Si", "Si", "Si", "Si", "Si", "Er", "Er", "Er", "Si", "Si", "Si", "Si", "Si", "Er", "Er", "Er"], "cartesian_positions_angstrom": [[-2.154, -2.159, -15.3], [-5.112, -0.27, -15.284], [-4.371, -5.779, -15.115], [-6.726, -4.059, -15.099], [-4.44, -2.496, -14.975], [-6.765, -4.178, -13.397], [-4.335, -2.721, -13.303], [-3.115, -0.592, -12.868], [-2.948, -4.551, -12.855], [-5.094, -0.599, -11.731], [-4.89, -4.833, -11.602], [-5.892, -2.816, -11.573], [-1.733, -1.514, -11.232], [-7.81, -3.997, -10.954], [-3.127, -2.712, -10.518], [-1.614, -0.044, -10.091], [-7.735, -5.602, -10.07], [-6.194, -5.818, -9.063], [-3.166, -5.729, -9.024], [-5.987, -2.884, -8.973], [-2.937, -2.887, -8.67], [-7.419, -2.862, -7.818], [-4.552, -2.855, -7.831], [-3.048, -0.076, -7.052], [-3.051, -5.824, -7.047], [-1.494, -1.238, -6.96], [-4.589, -1.238, -6.957], [-7.554, -4.474, -6.869], [-4.578, -4.464, -6.868], [-3.035, -5.634, -5.026], [-6.072, -5.651, -5.028], [-3.038, -3.038, -4.931], [-6.076, -3.038, -4.931], [-7.596, -4.247, -4.864], [-4.557, -4.247, -4.864], [-6.076, -1.428, -4.054], [-3.038, -1.428, -4.054], [-4.557, -1.385, -3.02], [-1.519, -1.385, -3.02], [-7.596, -4.382, -2.931], [-4.557, -4.382, -2.931], [-6.076, -4.339, -1.897], [-3.038, -4.339, -1.897], [-4.557, -1.52, -1.087], [-1.519, -1.52, -1.087], [-3.038, -2.729, -1.02], [-6.076, -2.729, -1.02], [-3.038, -0.118, -0.913], [-6.076, -0.118, -0.913], [-4.557, -1.303, 0.913], [-1.519, -1.303, 0.913], [-7.596, -4.5, 1.02], [-4.557, -4.5, 1.02], [-6.076, -5.709, 1.087], [-3.038, -5.709, 1.087], [-4.557, -2.89, 1.897], [-1.519, -2.89, 1.897], [-3.038, -2.847, 2.931], [-6.076, -2.847, 2.931], [-3.038, -0.036, 3.02], [-6.076, -0.036, 3.02], [-4.557, -5.802, 4.054], [-7.596, -5.802, 4.054], [-3.038, -2.982, 4.864], [-6.076, -2.982, 4.864], [-7.596, -4.192, 4.931], [-4.557, -4.192, 4.931], [-1.52, -1.576, 5.054], [-4.556, -1.576, 5.054], [-6.077, -2.77, 6.89], [-3.04, -2.767, 6.892], [-6.078, -0.136, 6.987], [-3.038, -0.141, 7.024], [-4.563, -1.351, 7.038], [-1.516, -1.353, 7.039], [-3.042, -4.346, 7.899], [-6.075, -4.337, 7.913], [-7.606, -4.325, 8.96], [-4.549, -4.329, 8.966], [-4.577, -1.474, 8.976], [-1.502, -1.483, 8.977], [-3.04, -1.39, 9.949], [-6.078, -1.496, 10.03], [-7.528, -4.385, 10.908], [-4.621, -4.388, 10.932], [-6.076, -5.673, 10.96], [-3.052, -2.962, 10.985], [-3.039, -5.732, 11.052], [-6.07, -3.041, 11.032], [-3.046, -2.797, 12.866], [-7.733, -4.269, 12.866], [-4.411, -4.258, 12.936], [-6.066, -0.133, 13.377], [-1.605, -1.639, 13.476], [-4.448, -1.714, 13.658], [-6.163, -3.316, 14.096], [-2.93, -1.314, 15.348], [-1.991, -3.304, 15.495], [-5.784, -0.626, 16.49], [-5.676, -4.52, 16.823], [-8.021, -4.17, 16.955], [-4.565, -2.528, 17.364], [-1.668, -0.623, 17.659], [-3.74, -0.537, 19.344], [-6.805, -2.582, 19.398], [-3.703, -4.461, 19.334], [-3.156, -2.527, 21.404], [-1.743, -0.547, 21.45], [-7.82, -4.476, 21.451], [-5.551, -0.999, 21.405], [-5.512, -4.047, 21.478], [-3.713, -0.51, 23.463], [-6.86, -2.491, 23.521], [-3.679, -4.523, 23.578]]}}], "notes_on_the_results": {"notes": ["in cell 1 one or more of the contact's atoms have at least four O neighbours, as in their oxide, which the mixed layer's thickness can miss; the barrier is that of this reacted interface", "in cell 1 the two interfaces together hold much more O than the semiconductor's formula gives, as the search could add and remove atoms; a real contact with less O to draw on could have another barrier", "the chemical potentials given are in the middle of the range that the two crystals allow; the search could add or remove atoms at those, as if from a reservoir, and the interface energy includes what that gained; had the two crystals been their only source, with pure elements left over, the same cells would give about −1.2 J/m², or less if those elements reacted in turn", "at electron barriers under 0.31 eV the Fermi level is inside r²SCAN's own conduction band, whose electrons may hold the barrier up", "in its cell the two crystals have mixed, so the interface isn't abrupt: the barrier there is that of the mixed layer found, and not of the contact's own crystal and face, and the interface energy includes the heat of that reaction, as far as this thin cell and short search let it go", "the valence edge is the highest level on the k-mesh, without spin–orbit coupling, so the gap and the hole barrier may be a little over this method's converged values"]}, "run_times": ["structure search with the learned potential PET-MAD, 2 runs (114 to 237 atoms): 688 to 1,087 s each on 16 vCPUs (AMD EPYC).", "r²SCAN relaxation in our DFT code (114 atoms): 214 s on 16 vCPUs (Intel Xeon).", "r²SCAN single point in our DFT code (114 atoms): 1,000 s on 16 vCPUs (Intel Xeon)."]}